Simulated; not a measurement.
{"formula": "MgRhSn", "space_group": "P-62m", "property": "plasma frequency and Fermi velocity", "method": {"name": "r²SCAN", "program": "The DFT code and BoltzTraP2 26.3.1", "known_error": "In our tests on 28 metals, its plasma frequencies missed the measured ones by 13% in the median and were mostly too high, most of all in the magnets Fe and FeSn, at 1.7 and 2.6 times the measured."}, "notes": ["BoltzTraP2 interpolated the bands from 720 irreducible k-points. The sums over the Fermi surface are at 300 K, without spin–orbit coupling. The plasma frequency is Drude's, unscreened. All electrons are taken to have one mean free path λ, which isn't calculated. Correlations that make electrons heavier are left out."], "caution": "The crystal's structure or ground state is in some doubt; see the notes after the results.", "values": {"plasma_frequency_eV": 4.59, "rms_fermi_velocity_1e5_m_per_s": 5.8, "resistivity_times_mean_free_path_1e-16_ohm_m2": 15.0, "lowest_plasma_frequency_eV": 4.2, "highest_plasma_frequency_eV": 4.78, "resistivity_times_mean_free_path_along_best_axis_1e-16_ohm_m2": 13.3, "resistivity_times_mean_free_path_along_worst_axis_1e-16_ohm_m2": 16.0}, "structure": {"cell": {"a": 7.495, "c": 3.333}, "sites": [["Mg", "3f", 0.3849, 0, 0], ["Rh", "1a", 0, 0, 0], ["Rh", "2d", "1/3", "2/3", 0.5], ["Sn", "3g", 0.7152, 0, 0.5]], "relaxed_in": "r²SCAN", "starting_structure": "a calculated one from the Alexandria database"}, "ground_state": {"method": "r²SCAN", "program": "dft", "energy_above_hull_meV_per_atom": 46, "magnetic_order": "none"}, "notes_on_the_results": {"notes": ["The plasma frequency is 4.78 eV in the ab plane and 4.20 along c, with a root mean square of 4.59. On their own k-mesh, these sums have 0.43 states per eV and atom at the Fermi level.", "The resistivity times λ is 16.0 × 10⁻¹⁶ Ω m² in the ab plane and 13.3 along c, with a harmonic mean of 15.0.", "The remaining notes are on the crystal's structure and ground state.", "Another structure of this formula, one from Alexandria in space group P4/nmm, lies 36 meV per atom below the crystal."]}, "run_times": {"this_property": ["r²SCAN single point with band energies, 2 runs (9 atoms, 324 k-points): 11 s (bands at 64 k-points) and 33 s (bands at 132 k-points) on 4 vCPUs.", "r²SCAN single point with band energies, 5 runs (9 atoms, 324 k-points): from 17 s to 20 s (both of those: bands at 320 k-points) on 16 vCPUs, summing to 95 s.", "BoltzTraP2, band interpolation and Boltzmann transport, 4 runs (9 atoms, 6 bands): from 10 s (300 irreducible k-points) to 13 s (64 irreducible k-points) on 4 vCPUs (AMD EPYC), summing to 46 s.", "Together these used 31 vCPU-minutes."]}}